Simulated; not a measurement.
{"formula": "BaSr3Pt", "space_group": "I4mm", "property": "Bader charges", "method": {"name": "r²SCAN+rVV10, with Bader's analysis of the density", "program": "our DFT code", "known_error": "In our tests on over 100 crystals, our DFT code's and VASP's mean charges of an element differed by 0.01 e in the median, and by about 0.3 e at most, in perchlorates, where our DFT code's match a calculation with all the electrons."}, "notes": ["Sites are numbered by element in the order of the structure's list, and are given only where an element's atoms differ by 0.05 e or more.", "A Bader charge is not an oxidation state: in a salt it's usually smaller, and in an alloy it also counts how the atoms share the space.", "Our own script averages the atoms' charges, and gives any maximum of the density on a bond between two like atoms of a non-metal or metalloid to those atoms.", "Electrons between the atoms, as in an electride, count as an atom's unless the density has a maximum there.", "The values leave out spin–orbit coupling."], "values": {"mean_charges_e": {"Ba": 0.74, "Sr": 0.62, "Pt": -2.59}, "charges_of_unlike_sites_e": {"Sr1": 0.14, "Sr2": 0.85}, "mean_basin_volumes_Å3": {"Ba": 44.9, "Sr": 42.8, "Pt": 58.4}}, "structure": {"cell": {"a": 6.053, "c": 12.645}, "sites": [["Ba", "2a", 0, 0, 0], ["Sr", "2a", 0, 0, 0.4727], ["Sr", "4b", 0, 0.5, 0.2366], ["Pt", "2a", 0, 0, 0.239]], "relaxed_in": "r²SCAN+rVV10", "starting_structure": "a calculated one from the Open Quantum Materials Database"}, "ground_state": {"method": "r²SCAN+rVV10", "program": "our DFT code", "energy_above_hull_meV_per_atom": 0, "magnetic_order": "none"}, "run_times": {"this_property": ["Our DFT code, r²SCAN+rVV10 single point with Bader charges (5 atoms, 392 k-points): 29 s on 4 vCPUs (AMD EPYC)."]}}